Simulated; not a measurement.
{"formula": "Cs2O", "space_group": "R-3m", "property": "point defect", "of": {"defect": "O vacancy"}, "method": {"name": "DD-RSH-CAM supercell at one k-point, with the atoms held where r²SCAN+rVV10 left them after a search in PBEsol, and corrected for its size", "program": "VASP 6.6.1, with our DFT code for the band gap and the permittivities, and pydefect 0.10.1 for the correction", "known_error": "Seven anion vacancies' levels were 0.2 eV from measured ones on average."}, "notes": ["Charges from +2 to 0 were calculated, in a supercell of 48 atoms whose images lie 11.5 Å apart. There, at one mean-value k-point, away from Γ, VASP relaxed five defect structures with PBEsol, and then, with r²SCAN+rVV10, the best at each charge that the defect held. A relaxation stops, often at its first step in the second functional, once it is predicted to gain under 4 meV more in the first or 8 meV in the second, and that gain is counted. One that runs out of steps may have up to 50 meV left. The size correction (after Kumagai and Oba) uses a static permittivity of 5.5 to 13.6 by axis.", "In our tests on nine oxides of Zn, Cd or main-group metals, DD-RSH-CAM's gap was always wider than the measured one, by 0.7 eV on average. So this gap may be too wide, and levels may lie nearer one edge or both than is given.", "The remaining notes are on the crystal's structure and ground state.", "The gap in r²SCAN+rVV10 is typically 20 to 30% too narrow, by our tests."], "caution": "Some of these results are doubtful; see the notes after them.", "structure": {"cell": {"a": 4.132, "c": 19.421}, "sites": [["Cs", "6c", 0, 0, 0.2553], ["O", "3a", 0, 0, 0]], "relaxed_in": "r²SCAN+rVV10", "starting_structure": "a measured one from the Crystallography Open Database"}, "values": {"host_band_gap_eV": 3.43, "stable_charges": [2, 1, 0], "further_charges_may_be_stable": true, "transition_levels": [{"charges": "+2/+1", "above_valence_band_eV": 2.0, "below_conduction_band_eV": 1.43}, {"charges": "+1/0", "above_valence_band_eV": 2.96, "below_conduction_band_eV": 0.48}]}, "ground_state": {"method": "r²SCAN+rVV10", "program": "our DFT code", "energy_above_hull_meV_per_atom": 0, "magnetic_order": "none"}, "notes_on_the_results": {"notes": ["VASP then ran DD-RSH-CAM on three of the defect's structures and on the perfect cell, with the atoms held. Those are the states that were stable in r²SCAN or might become so, and the hybrid hasn't tested any other charge. The valence-band top is the perfect cell's highest level, moved by r²SCAN's step from its k-point to the true top, and the gap of 3.4 eV is DD-RSH-CAM's by our DFT code. DD-RSH-CAM's share of exact exchange falls from 100% at short range to 24% at long range, which is the inverse of the crystal's electronic permittivity, and is half way between at 0.4 Å.", "As the Fermi level rises through the gap, the defect's charge goes from +2 to +1, then 0. (+2/+1) lies 2.00 eV above the valence-band top and 1.43 eV below the conduction-band bottom. (+1/0) lies 2.96 eV above the valence-band top and 0.48 eV below the conduction-band bottom. No negative state was found to be stable in the gap.", "Counting from the valence-band top, the study from r²SCAN+rVV10's energies, in HSE06's gap of 2.3 eV, has (+2/+1) at 1.20 eV; (+1/0) not settled. That puts (+2/+1) 1.06 eV below HSE06's conduction-band bottom.", "At a charge of +2, its 6 nearest Cs (at first 2.83 Å away) move about 0.2 Å outwards. At a charge of +1, with one unpaired electron and 69% of the atoms' spin on six Cs, its 6 nearest Cs (at first 2.83 Å away) move about 0.2 Å outwards. At a charge of 0, its 6 nearest Cs (at first 2.83 Å away) move about 0.25 Å outwards.", "No run was made at a negative charge, since the search stops where PBEsol shows no level of the defect's own for more electrons, so such a state isn't ruled out."]}, "run_times": {"this_property": ["Our DFT code, r²SCAN DFPT permittivity and Born charges with their ground state (3 atoms, 196 k-points, further k-points of its own for the field's response): 18 s on 4 vCPUs (AMD EPYC).", "Our DFT code, RPA@r²SCAN dielectric matrix at one q-point with its ground state (3 atoms, 4 k-points, 859 empty bands, 150 eV screening cutoff): 9 s on 4 vCPUs (AMD EPYC).", "Our DFT code, DD-RSH-CAM single point (3 atoms, 108 k-points): 12 s on 16 vCPUs (AMD EPYC).", "Our DFT code, DD-RSH-CAM's screened stand-in single point with band energies (3 atoms, 108 k-points, bands at 1 k-point): 13 s on 16 vCPUs (AMD EPYC).", "Our DFT code, r²SCAN single point, 2 runs (3 atoms): 4 s (108 k-points) and 6 s (500 k-points) on 4 vCPUs (AMD EPYC).", "Our DFT code, r²SCAN single point with band energies, 3 runs (3 atoms, 108 k-points): from 4 s (bands at 11 k-points) to 5 s (bands at 19 k-points) on 4 vCPUs (AMD EPYC), summing to 14 s.", "Our DFT code, HSE06 single point with band energies (3 atoms, 108 k-points, bands at 1 k-point): 6 s on 16 vCPUs (AMD EPYC).", "Our DFT code, r²SCAN single point with band energies (3 atoms, 196 k-points, bands at 4 k-points): 3 s on 4 vCPUs (AMD EPYC 9R45).", "Our DFT code, r²SCAN DFPT Γ-point phonons, permittivity and Born charges with their ground state (3 atoms, 196 k-points, further k-points of its own for the field's response): 29 s on 4 vCPUs (Intel Xeon Platinum 8488C).", "pydefect, finite-size charge corrections, 7 runs: 2 to 3 s each on 4 vCPUs (Intel Xeon), summing to 16 s.", "Its runs, timed or not, include those on the perfect crystal, and the semilocal search for the defect's structures."]}}